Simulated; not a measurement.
{"formula": "In3GaAs4", "space_group": "P-43m", "property": "surface energy and band edges", "of": {"face": "(1 1 0)", "terminations": ["InGaAs2, with As at 2.02 Å beneath it as cut", "As, with 2 In at 0.09 Å beneath it as cut"]}, "method": {"name": "r²SCAN+rVV10 on a slab, with HSE06 for the band edges that are marked so", "program": "dft", "known_error": "In our tests on ten faces, ionisation energies were on average 0.4 eV off in HSE06 and 0.8 in r²SCAN, and up to 1.1 and 1.7 too low (MgO), and seven faces' affinities 0.3 and 0.4 eV off on average, and up to 0.9 and 1.2; the surface energy is untested."}, "notes": ["The cut breaks 5.9 In–As (2.62 Å) and 2.0 Ga–As (2.48 Å) bonds per nm², for the two new faces together.", "The slab's two sides differ, so its energy and stress are their means, and any pair of numbers is in the order of the terminations.", "The slab is bare and stoichiometric. A learned potential (PET-OMat) chose its cut and starting positions, from which r²SCAN+rVV10 relaxed it, with its middle held. A reconstruction may have been missed."], "caution": "The crystal's structure or ground state is in some doubt; see the notes after the results.", "structure": {"cell": {"a": 5.973}, "sites": [["In", "3c", 0, 0.5, 0.5], ["Ga", "1a", 0, 0, 0], ["As", "4e", 0.2395, 0.2395, 0.2395]], "relaxed_in": "r²SCAN+rVV10", "starting_structure": "an ordered model of a disordered alloy, made by putting other elements into a structure from the Materials Project or the Crystallography Open Database and relaxing it with the learned potential PET-OMat", "slab": {"atoms": 40, "thickness_A": 21.1, "surface_cell": {"a": 5.97, "b": 8.45, "gamma": 90.0}}}, "values": {"mean_surface_energy_J_per_m2": 0.71, "ionisation_energy_eV": [5.16, 5.04], "electron_affinity_eV": [4.9, 4.78], "ionisation_energy_hse06_eV": [5.29, 5.17], "electron_affinity_hse06_eV": [4.71, 4.59], "mean_tensile_surface_stress_averaged_over_directions_N_per_m": 0.6, "outer_atoms_move_out_from_slab_middle_A": [{"In": -0.43, "As": 0.28, "Ga": -0.51}, {"As": 0.23}]}, "ground_state": {"method": "r²SCAN+rVV10", "program": "dft", "energy_above_hull_meV_per_atom": 15, "magnetic_order": "none"}, "notes_on_the_results": {"notes": ["The remaining notes are on the crystal's structure and ground state.", "In r²SCAN+rVV10, a gap as narrow as this crystal's is often half the real one, or less."]}, "run_times": {"this_property": ["The learned potential PET-OMat, first guess at the structure, which DFT may not use (8 atoms): 10 s on 4 vCPUs (AMD EPYC).", "The learned potential PET-OMat, screening and relaxations of candidate slabs, 4 runs (at most 128 atoms): from 49 s (1 face) to 4.0 min (9 faces) on 16 vCPUs, summing to 7.5 min.", "r²SCAN+rVV10 single point, 20 runs: from 13 s (24 atoms, 25 k-points, cell with vacuum) to 8.3 min (96 atoms, 25 k-points, cell with vacuum) on 16 vCPUs (AMD EPYC), summing to 37 min.", "r²SCAN+rVV10 single point, 10 runs: from 7 s (8 atoms, 150 k-points) to 2.9 min (32 atoms, 15 k-points, cell with vacuum) on 4 vCPUs, summing to 10 min.", "r²SCAN+rVV10 relaxation in a fixed cell (24 atoms, 12 k-points, cell with vacuum, 4 steps): 1.8 min on 4 vCPUs (Intel Xeon 6975P-C).", "r²SCAN+rVV10 relaxation in a fixed cell, 9 runs (cell with vacuum): from 18 s (24 atoms, 16 k-points, 4 steps) to 6.7 min (96 atoms, 12 k-points, 6 steps) on 16 vCPUs, summing to 22 min.", "r²SCAN+rVV10 relaxation in a fixed cell (32 atoms, 8 k-points, cell with vacuum, 6 steps): 5 s on one H100 GPU.", "r²SCAN+rVV10 single point with band energies, 5 runs (cell with vacuum): from 32 s (32 atoms, 25 k-points, bands at 20 k-points) to 10 min (96 atoms, 25 k-points, bands at 14 k-points) on 16 vCPUs (AMD EPYC), summing to 21 min.", "r²SCAN+rVV10 single point with band energies (8 atoms, 5×5×5 k-mesh, bands at 1 k-point): 7 s on 4 vCPUs (AMD EPYC).", "HSE06 single point with band energies, 2 runs (8 atoms, 5×5×5 k-mesh): 21 s (bands at 1 k-point) and 75 s (bands at 3 k-points) on 16 vCPUs.", "HSE06 single point, 3 runs (cell with vacuum): from 4.9 min (24 atoms, 9 k-points) to 18 min (32 atoms, 6 k-points) on 16 vCPUs (AMD EPYC), summing to 32 min.", "HSE06 single point, 2 runs (64 atoms, 4 k-points, cell with vacuum): 2.1 to 2.7 h each on 32 vCPUs (Intel Xeon).", "Together these used 188 vCPU-hours and 5 s of an H100.", "These runs were for 6 cuts of its faces together."]}}